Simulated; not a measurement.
{"formula": "La3CoIn", "space_group": "C2/m", "property": "relaxed structure and formation energy", "method": {"name": "r²SCAN", "program": "dft", "known_error": "On alloys and other crystals with few anions or none in our tests, it missed measured formation enthalpies by 0.05 eV per atom and volumes by 1.5% on average. Its competing phases and elements may have used any of our builds. Put on one zero, their energies agreed within 0.13 meV per atom in nine of ten, but about one magnetic run in fifty ended in another state."}, "notes": ["A learned potential took the relaxation's first steps, and DFT finished it. No distortion of lower symmetry was looked for, except any that an order of spins or orbitals brings, so the crystal may be unstable against one.", "The hull is built from a list of measured and predicted phases of these elements, in the same method. Most of those were relaxed by a learned potential and then loosely by DFT, which in a few left the potential's cell as it was.", "In our tests the cohesive energies of 22 transition metals missed by 0.4 eV per atom on average, and a compound carries its elements' errors in proportion.", "The states at the Fermi level are averaged over about 0.1 eV.", "A label such as La1 counts that element's sites, in the structure's order.", "The formation energy is relative to double hcp La, ferromagnetic fcc Co (lower in r²SCAN than its usual form) and tetragonal In.", "r²SCAN puts the magnetic metals Cr, Fe and Co too low in energy beside many of their compounds, so one that has been made can seem unstable, most of all where that element is among its competing phases. In our tests, the formation energies of CoSb, Co₂P, Zr₂Co, HfCo₂, FeGe, FeSi and Cr₃Si lay about 0.1 to 0.2 eV per atom above measured ones, but those of Pt's alloys with Cr or Fe (CrPt₃, FePt, FePt₃ and Fe₃Pt) lay about as far below."], "values": {"formation_energy_eV_per_atom": -0.245, "energy_above_hull_meV_per_atom": 93, "cohesive_energy_eV_per_atom": 4.03, "band_gap_eV": 0.0, "states_at_fermi_level_per_eV_per_atom": 0.75, "unenhanced_sommerfeld_coefficient_mJ_per_K2_per_mol_of_atoms": 1.78, "density_g_per_cm3": 6.51, "volume_Å3_per_atom": 30.12, "magnetic_order": "none", "dimensions_of_bonding": 3, "is_polar": false, "nearest_neighbours_Å": {"La–Co": 2.43, "In–In": 2.94}, "neighbours": {"La1": "2 Co at 2.43 and 2.97 Å (89° apart), 3 In (2 at 3.55 and 1 at 3.78 Å) and 7 La at 3.71 to 3.98 Å", "La2": "1 Co at 2.86 Å, 3 In (2 at 3.32 and 1 at 3.48 Å) and 8 La at 3.71 to 3.98 Å", "La3": "3 Co (1 at 2.72 and 2 at 2.85 Å), 1 In at 3.45 Å and 7 La at 3.76 to 3.91 Å", "Co": "6 La at 2.43 to 2.97 Å [octahedron, uneven bonds, angles 84 to 96°]", "In": "1 In at 2.94 Å and 7 La at 3.32 to 3.78 Å"}, "shortest_distances_of_other_pairs_Å": {"Co–Co": 3.79}, "lowest_mixture_of_other_formulas": [{"formula": "La8CoIn3", "space_group": "P6_3mc", "share_of_atoms": 0.8, "formation_energy_eV_per_atom": -0.41, "structure_is_by_analogy": true}, {"formula": "LaCo3", "space_group": "R-3m", "share_of_atoms": 0.133, "formation_energy_eV_per_atom": -0.036, "structure_is_from": "Alexandria"}, {"formula": "LaCo", "space_group": "P6_3/mmc", "share_of_atoms": 0.067, "formation_energy_eV_per_atom": -0.07, "structure_is_from": "our own calculations"}], "energy_above_that_mixture_meV_per_atom": 93}, "structure": {"cell": {"a": 12.322, "b": 5.672, "c": 9.468, "beta": 114.45}, "sites": [["La", "4i", 0.0878, 0, 0.2244], ["La", "4i", 0.1635, 0, 0.656], ["La", "4i", 0.3675, 0, 0.0929], ["Co", "4i", 0.126, 0, 0.9343], ["In", "4i", 0.3991, 0, 0.5445]], "relaxed_in": "r²SCAN", "before_relaxation": {"source": "a calculated one from the Alexandria database", "space_group": "C2/m", "cell": {"a": 12.23, "b": 5.679, "c": 9.311, "beta": 112.37}, "sites": [["La", "4i", 0.1039, 0, 0.2289], ["La", "4i", 0.1519, 0, 0.6511], ["La", "4i", 0.3698, 0, 0.0809], ["Co", "4i", 0.1262, 0, 0.9361], ["In", "4i", 0.3999, 0, 0.5544]]}}, "notes_on_the_results": {"notes": ["Another structure of this formula, one built by analogy with a form of La₃CoTl, in space group P6_3/mmc, lies 92 meV per atom below the crystal. That structure has a formation energy of −0.337 eV per atom and 28.4 Å³ per atom, and is listed with 10 atoms in its primitive cell. On its own mesh of k-points, that structure's gap is zero in r²SCAN.", "No lower state came from starting with parallel or opposed spins."]}, "run_times": {"relaxation_and_ground_state": ["The learned potential PET-OMat, first guess at the structure, which DFT may not use (10 atoms): 10 s on 4 vCPUs (AMD EPYC).", "r²SCAN single point, 2 runs (10 atoms): 19 s (192 k-points, light settings) and 38 s (30 k-points, spin-polarised) on 4 vCPUs (Intel Xeon).", "r²SCAN single point, 10 runs: from 13 s (10 atoms, 196 k-points, light settings) to 78 s (20 atoms, 98 k-points, spin-polarised, light settings) on 16 vCPUs, summing to 7.2 min.", "r²SCAN relaxation (10 atoms, 144 k-points, 10 steps): 43 s on 16 vCPUs (Intel Xeon).", "r²SCAN single point with band energies (10 atoms, 192 k-points, bands at 225 k-points): 48 s on 16 vCPUs (Intel Xeon).", "Together these used 2.4 vCPU-hours."]}}